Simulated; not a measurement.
{"formula": "Pd12GaSn3", "space_group": "P4/mmm", "property": "relaxed structure and formation energy", "method": {"name": "r²SCAN", "program": "dft", "known_error": "On alloys and other crystals with few anions or none in our tests, it missed measured formation enthalpies by 0.05 eV per atom and volumes by 1.5% on average. Its competing phases and elements may have used any of our builds. Put on one zero, their energies agreed within 0.13 meV per atom in nine of ten, but about one magnetic run in fifty ended in another state."}, "notes": ["A learned potential took the relaxation's first steps, and DFT finished it. No distortion of lower symmetry was looked for, except any that an order of spins or orbitals brings, so the crystal may be unstable against one.", "The values with spin–orbit coupling rest on a further run, with no atom moved. All the others leave it out.", "The hull is built from a list of measured and predicted phases of these elements, in the same method. Most of those were relaxed by a learned potential and then loosely by DFT, which in a few left the potential's cell as it was.", "In our tests the cohesive energies of 22 transition metals missed by 0.4 eV per atom on average, and a compound carries its elements' errors in proportion.", "The states at the Fermi level are averaged over about 0.1 eV.", "A label such as Pd1 counts that element's sites, in the structure's order.", "The formation energy is relative to fcc Pd (ferromagnetic in r²SCAN, unlike the real metal; the moments lower that metal by about 10 meV per Pd atom), α-Ga and grey Sn.", "Our list of phases has no other structure of this formula, so none was compared.", "r²SCAN puts grey tin, the reference for Sn, about 0.1 eV per atom too far below white tin, the metal (against the real difference in Mehl et al., arXiv:2010.07168). So a metal's formation energy can be about 0.1 eV too high for each Sn atom, as our fit to measured intermetallics also finds, with a wide scatter. That changes its energy above the hull only where elemental Sn is a competing phase."], "structure": {"cell": {"a": 3.986, "c": 15.79}, "sites": [["Pd", "1a", 0, 0, 0], ["Pd", "1b", 0, 0, 0.5], ["Pd", "2g", 0, 0, 0.2463], ["Pd", "4i", 0, 0.5, 0.1185], ["Pd", "4i", 0, 0.5, 0.3729], ["Ga", "1c", 0.5, 0.5, 0], ["Sn", "1d", 0.5, 0.5, 0.5], ["Sn", "2h", 0.5, 0.5, 0.2441]], "relaxed_in": "r²SCAN", "before_relaxation": {"source": "a calculated one from the Alexandria database", "space_group": "P4/mmm", "cell": {"a": 4.018, "c": 15.985}, "sites": [["Pd", "1a", 0, 0, 0], ["Pd", "1b", 0, 0, 0.5], ["Pd", "2g", 0, 0, 0.2466], ["Pd", "4i", 0, 0.5, 0.1189], ["Pd", "4i", 0, 0.5, 0.373], ["Ga", "1c", 0.5, 0.5, 0], ["Sn", "1d", 0.5, 0.5, 0.5], ["Sn", "2h", 0.5, 0.5, 0.2443]]}}, "values": {"formation_energy_eV_per_atom": -0.482, "energy_above_hull_meV_per_atom": 20, "cohesive_energy_eV_per_atom": 4.35, "band_gap_eV": 0.0, "states_at_fermi_level_per_eV_per_atom": 0.59, "unenhanced_sommerfeld_coefficient_mJ_per_K2_per_mol_of_atoms": 1.39, "density_g_per_cm3": 11.27, "volume_Å3_per_atom": 15.68, "magnetic_order": "none", "formation_energy_with_spin_orbit_eV_per_atom": -0.478, "band_gap_with_spin_orbit_eV": 0.0, "states_at_fermi_level_with_spin_orbit_per_eV_per_atom": 0.58, "dimensions_of_bonding": 3, "is_polar": false, "nearest_neighbours_Å": {"Pd–Ga": 2.73, "Pd–Pd": 2.73, "Pd–Sn": 2.81}, "neighbours": {"Pd1": "8 Pd at 2.73 Å and 4 Ga at 2.82 Å [cuboctahedron]", "Pd2, Pd3 and Pd5": "4 Sn at 2.82 to 2.85 Å and 8 Pd at 2.82 to 2.84 Å [cuboctahedron]", "Pd4": "8 Pd (2 at 2.73, 4 at 2.82 and 2 at 2.84 Å), 2 Ga at 2.73 Å and 2 Sn at 2.81 Å [cuboctahedron]", "Ga": "12 Pd (8 at 2.73 and 4 at 2.82 Å) [cuboctahedron]", "Sn1 and Sn2": "12 Pd at 2.81 to 2.85 Å [cuboctahedron]"}, "shortest_distances_of_other_pairs_Å": {"Ga–Sn": 3.85, "Ga–Ga": 3.99, "Sn–Sn": 3.99}, "lowest_mixture_of_other_formulas": [{"formula": "Pd3Sn", "space_group": "Pm-3m", "share_of_atoms": 0.7, "formation_energy_eV_per_atom": -0.5, "structure_is_from": "the Materials Project"}, {"formula": "Pd13Ga5", "space_group": "C2/m", "share_of_atoms": 0.225, "formation_energy_eV_per_atom": -0.558, "structure_is_from": "the Materials Project"}, {"formula": "Pd5Sn", "space_group": "Cmme", "share_of_atoms": 0.075, "formation_energy_eV_per_atom": -0.353, "structure_is_by_analogy": true}], "energy_above_that_mixture_meV_per_atom": 20}, "notes_on_the_results": {"notes": ["The relaxed crystal is itself among the listed phases, one from Alexandria.", "No lower state came from starting with parallel spins."]}, "run_times": {"relaxation_and_ground_state": ["The learned potential PET-MAD, first guess at the structure, which DFT may not use (16 atoms): 11 s on 4 vCPUs (Intel Xeon).", "r²SCAN single point, 2 runs (16 atoms): 23 s (32 k-points, spin-polarised) and 24 s (243 k-points, light settings) on 4 vCPUs (Intel Xeon).", "r²SCAN single point, 3 runs (16 atoms): from 19 s (243 k-points, spin-polarised, light settings) to 36 s (864 k-points) on 16 vCPUs (Intel Xeon), summing to 83 s.", "r²SCAN relaxation, 2 runs (16 atoms, 4 steps): 18 s (196 k-points) and 32 s (864 k-points) on 16 vCPUs (Intel Xeon).", "r²SCAN single point with band energies (16 atoms, 196 k-points, bands at 111 k-points): 23 s on 16 vCPUs (Intel Xeon).", "r²SCAN single point with density of states (16 atoms, 98 k-points, 784-point k-mesh for the density of states): 23 s on 16 vCPUs (Intel Xeon).", "r²SCAN+SOC single point with density of states (16 atoms, 98 k-points, 784-point k-mesh for the density of states): 76 s on 16 vCPUs (Intel Xeon).", "Together these used 72 vCPU-minutes."]}}